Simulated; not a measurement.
{"formula": "Na3Tl2CaO6", "space_group": "C2/m", "property": "magnetic ground state among collinear orders", "method": {"name": "r²SCAN", "program": "dft", "known_error": "On oxides and halides that come out as metals without a U in our tests, it told rightly whether a magnet has a net moment or is an antiferromagnet in 25 of 44, and gave moments to 32 of 38 that have no magnetic order. Its competing phases and elements may have used any of our builds. Put on one zero, their energies agreed within 0.13 meV per atom in nine of ten, but about one magnetic run in fifty ended in another state."}, "notes": ["The moments are spins alone, and a site's is that within a sphere whose radius is about 0.4 of its atom's shortest bond.", "A label such as O1 counts that element's sites, in the structure's order.", "The values with spin–orbit coupling rest on a further run, with no atom moved and the spins started along c. All the others leave it out.", "Without a U, r²SCAN can turn an insulating oxide or halide with moments into a metal.", "r²SCAN can give a metal moments that are too large, or that the real one lacks, and can choose the wrong order."], "caution": "Some of these results are doubtful; see the notes after them.", "structure": {"cell": {"a": 5.778, "b": 10.106, "c": 5.852, "beta": 108.96}, "sites": [["Na", "2a", 0, 0, 0], ["Na", "4g", 0, 0.3323, 0], ["Tl", "4h", 0, 0.1653, 0.5], ["Ca", "2d", 0, 0.5, 0.5], ["O", "4i", 0.2332, 0, 0.7301], ["O", "8j", 0.2507, 0.3279, 0.7245]], "relaxed_in": "r²SCAN", "starting_structure": "a calculated one from the Alexandria database"}, "values": {"magnetic_order": "ferromagnetic", "kind_of_order_is_decided_in_this_method": false, "net_moment_μB_per_formula_unit": 1.0, "magnetisation_T": 0.072, "site_moments_μB": {"O1": 0.14, "O2": 0.18}, "spin_polarisation_at_fermi_level_percent": -100, "whole_band_gap_of_the_insulating_spin_eV": 2.11, "with_spin_orbit": {"sizes_of_spin_moments_μB": {"O": 0.16}, "net_spin_moment_μB_per_formula_unit": 1.0}, "without_it_on_the_same_k_points": {"sizes_of_spin_moments_μB": {"O": 0.16}, "net_spin_moment_μB_per_formula_unit": 1.0}, "list_of_orders": [{"order": "parallel spins", "energy_meV_per_magnetic_atom": 0}, {"order": "spins opposed in none of the O1–O1 pairs at 3.13 Å, none of the O2–O2 pairs at 3.48 Å, all at 3.56 Å and all of the O1–O1 pairs at 3.63 Å", "energy_meV_per_magnetic_atom": 0.6}, {"order": "spins opposed in all of the O2–O2 pairs at 3.48 Å and all at 3.56 Å", "energy_meV_per_magnetic_atom": 4.7}]}, "ground_state": {"method": "r²SCAN", "program": "dft", "energy_above_hull_meV_per_atom": 54}, "notes_on_the_results": {"notes": ["By their coarse meshes of k-points, the list's energies can be several meV off.", "The polarisation is averaged over about 0.1 eV, and is negative since it favours the minority spin.", "The magnetic order is undecided, since the lowest states are too close to rank with confidence. One of them has opposed spins and no net moment, and the values are for another.", "This is the lowest state found from 17 collinear starts. The list's distances and energies, per O, are from rougher runs with fewer k-points, on the structure relaxed from parallel spins. With the full k-points, and relaxed only where that promised a gain, the best other state lies 0.5 meV per O higher. The list leaves out further states, from +5.3 up.", "The ground state's Fermi level lies about 0.3 eV below a gap of about 1.5 eV, with 1 hole between them for every 12 atoms. It is a half-metal, with its gap in the majority spin."]}}